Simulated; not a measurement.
{"formula": "Li4(OH)3I", "space_group": "P2_1/m", "property": "relaxed structure and formation energy", "method": {"name": "r²SCAN", "program": "dft", "known_error": "On oxides and halides in our tests, it missed measured formation enthalpies by 0.07 eV per atom and volumes by 1% on average. Its competing phases and elements may have used any of our builds. Put on one zero, their energies agreed within 0.13 meV per atom in nine of ten, but about one magnetic run in fifty ended in another state."}, "notes": ["A learned potential took the relaxation's first steps, and DFT finished it. No distortion of lower symmetry was looked for, except any that an order of spins or orbitals brings, so the crystal may be unstable against one.", "The values with spin–orbit coupling rest on a further run, with no atom moved. All the others leave it out.", "The hull is built from a list of measured and predicted phases of these elements, in the same method. Most of those were relaxed by a learned potential and then loosely by DFT, which in a few left the potential's cell as it was.", "The formation energy leaves out zero-point energy, which matters with so much hydrogen.", "A label such as Li1 counts that element's sites, in the structure's order.", "The formation energy is relative to bcc Li, O₂ molecules, H₂ molecules and solid I₂.", "Our list of phases has no other structure of this formula, so none was compared.", "The gap in r²SCAN is typically 20 to 30% too narrow, by our tests.", "With spin–orbit coupling a gap in r²SCAN is usually too narrow, so it needn't be nearer the real one than the gap without."], "values": {"formation_energy_eV_per_atom": -1.622, "energy_above_hull_meV_per_atom": 0, "cohesive_energy_eV_per_atom": 3.72, "band_gap_eV": 4.99, "gap_is_direct": true, "least_direct_gap_eV": 4.99, "density_g_per_cm3": 2.32, "volume_Å3_per_atom": 13.38, "magnetic_order": "none", "formation_energy_with_spin_orbit_eV_per_atom": -1.619, "band_gap_with_spin_orbit_eV": 4.75, "least_direct_gap_with_spin_orbit_eV": 4.75, "dimensions_of_bonding": 3, "is_polar": false, "nearest_neighbours_Å": {"O–H": 0.96, "Li–O": 1.91, "Li–I": 2.81}, "neighbours": {"Li1": "3 O (2 at 1.92 and 1 at 1.94 Å), 3 Li (1 at 2.39 and 2 at 2.42 Å) and 1 I at 2.81 Å [LiO₃I, with angles of 100, 101, 110 and 130°]", "Li2": "3 O at 1.94 Å, 5 Li (1 at 2.39 and 4 at 2.90 Å) and 1 I at 2.94 Å", "Li3": "3 O (1 at 1.91, 1 at 1.93 and 1 at 1.96 Å), 4 Li (1 at 2.42, 1 at 2.45 and 2 at 2.90 Å) and 1 I at 2.89 Å [LiO₃I tetrahedron, angles 100 to 126°]", "O1 and O2": "1 H at 0.96 to 0.97 Å and 4 Li at 1.91 to 1.96 Å", "H1 and H2": "1 O at 0.96 to 0.97 Å, facing 1 I at 2.84 to 2.95 Å (O–H···I 160 to 167°)", "I": "4 Li (1 at 2.81, 2 at 2.89 and 1 at 2.94 Å)"}, "lowest_mixture_of_other_formulas": [{"formula": "LiOH", "space_group": "P4_2/mbc", "share_of_atoms": 0.545, "formation_energy_eV_per_atom": -1.644, "structure_is_from": "our own calculations"}, {"formula": "Li2(OH)I", "space_group": "Pnma", "share_of_atoms": 0.455, "formation_energy_eV_per_atom": -1.565, "structure_is_from": "the Materials Project"}], "energy_above_that_mixture_meV_per_atom": -14}, "structure": {"cell": {"a": 5.436, "b": 7.798, "c": 6.954, "beta": 92.93}, "sites": [["Li", "2e", 0.0891, 0.25, 0.284], ["Li", "2e", 0.4201, 0.25, 0.0717], ["Li", "4f", 0.1525, 0.5287, 0.8801], ["O", "2e", 0.7402, 0.25, 0.2084], ["O", "4f", 0.2052, 0.0617, 0.1348], ["H", "2e", 0.665, 0.25, 0.3313], ["H", "4f", 0.294, 0.5198, 0.2161], ["I", "2e", 0.3296, 0.25, 0.6508]], "relaxed_in": "r²SCAN", "before_relaxation": {"source": "a guess, made by putting other elements into another crystal's structure, and relaxing or resizing it with learned potentials", "space_group": "P2_1/m", "cell": {"a": 5.512, "b": 7.828, "c": 6.901, "beta": 93.28}, "sites": [["Li", "2e", 0.0798, 0.25, 0.2846], ["Li", "2e", 0.413, 0.25, 0.0764], ["Li", "4f", 0.1552, 0.5299, 0.8832], ["O", "2e", 0.7357, 0.25, 0.2067], ["O", "4f", 0.1988, 0.0619, 0.1394], ["H", "2e", 0.6662, 0.25, 0.332], ["H", "4f", 0.2857, 0.5183, 0.2234], ["I", "2e", 0.3244, 0.25, 0.6535]]}}, "notes_on_the_results": {"notes": ["Through its 3 O and 1 I, each Li shares edges with 3 Li, and corners with 6 Li (Li–O/I–Li 97 to 166°).", "The relaxed crystal is itself among the listed phases, one built by analogy with a form of Li₄O₃H₃Br.", "No moments survive from a start with parallel spins.", "The band gap is direct, at Γ."]}, "run_times": {"relaxation_and_ground_state": ["The learned potential PET-MAD, first guess at the structure, which DFT may not use (22 atoms): 10 s on 4 vCPUs (Intel Xeon).", "r²SCAN single point, 2 runs (22 atoms): 9 s (24 k-points) and 16 s (36 k-points, spin-polarised) on 4 vCPUs (Intel Xeon).", "r²SCAN single point (22 atoms, 144 k-points): 8 s on 16 vCPUs (AMD EPYC).", "r²SCAN relaxation (22 atoms, 36 k-points, 4 steps): 9 s on 16 vCPUs (AMD EPYC).", "r²SCAN single point with band energies (22 atoms, 36 k-points, bands at 98 k-points): 8 s on 16 vCPUs (AMD EPYC).", "r²SCAN single point with band energies (22 atoms, 36 k-points, bands at 5 k-points): 12 s on 4 vCPUs (Intel Xeon).", "r²SCAN+SOC single point with band energies, 2 runs (22 atoms, 24 k-points): 11 s (bands at 13 k-points) and 16 s (with a search for the band edges over many further k-points) on 16 vCPUs.", "Together these used 17 vCPU-minutes."]}}